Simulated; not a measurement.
{"formula": "KLiThSe3", "space_group": "Cmcm", "property": "phonon spectrum", "method": {"name": "harmonic phonons by finite displacements in r²SCAN+rVV10", "program": "The DFT code for the forces and phonopy 4.13 for the interpolation, with our own scripts for the force constants and sums", "known_error": "In our tests of r²SCAN on insulators without moments, the highest optical frequency at Γ, without any longitudinal shift, was typically 1.3% from the measured one (91 crystals) and the entropy at 298 K 1.2% (62), with nine in ten within about 6 and 4%, but one soft polar mode was 30% too low."}, "notes": ["The force constants are from frozen waves at 6 distinct wavevectors, on a superlattice that is at least 8 Å across.", "The LO–TO splitting is from Born charges and ε∞ found by perturbation theory with r²SCAN.", "The optical frequencies at Γ are without the shift of the longitudinal modes.", "The sums over the modes are given whether or not the crystal survives to each temperature, and leave out anharmonicity and thermal expansion.", "An instability between the calculated wavevectors could be missed, as could a weak one to a uniform strain.", "The Debye temperature is that of a Debye spectrum with the same mean frequency, and can lie far from the usual one, which rests on the sound waves.", "The dispersion's lines are in the reciprocal axes of the conventional cell, and run from Γ up to the wave that doubles the primitive cell. A point with * is interpolated, which is least sure for the lowest branches, and can make a real mode imaginary. At ζ = 0 the longitudinal modes have their shift for that direction. On a superlattice under 10 Å across, a low mode with * can be off by half or more, as one was in our test of HfVGe.", "Wavevectors q are in the reciprocal axes of the conventional cell. After ≡ comes the shortest equivalent one.", "The vibrations are calculated without spin–orbit coupling, which can shift them with such heavy atoms.", "The remaining notes are on the crystal's structure and ground state.", "The gap in r²SCAN+rVV10 is typically 20 to 30% too narrow, by our tests."], "caution": "Some of these results are doubtful; see the notes after them.", "values": {"has_imaginary_modes": null, "highest_frequency_cm-1": 424, "optical_frequencies_at_gamma_cm-1": [38, 48, 64, 72, 72, 73, 77, 86, 95, 99, 112, 113, 114, 114, 125, 132, 132, 135, 136, 137, 139, 156, 163, 165, 166, 177, 201, 329, 340, 352, 352, 414, 422], "highest_longitudinal_frequency_at_gamma_cm-1": 424, "frequencies_at_zone_boundary_cm-1": {"q = (1, 0, 0) ≡ (0, 1, 0)": [6, 29, 30, 39, 50, 64, 64, 65, 81, 83, 84, 87, 102, 104, 106, 112, 116, 132, 136, 136, 137, 139, 139, 142, 150, 165, 171, 177, 187, 198, 329, 344, 352, 352, 416, 417], "q = (0, 0, 1/2)": [19, 19, 32, 32, 53, 53, 76, 76, 83, 83, 86, 86, 113, 113, 113, 113, 116, 116, 130, 130, 135, 135, 138, 138, 159, 159, 171, 171, 212, 212, 334, 334, 352, 352, 423, 423], "q = (1, 0, 1/2) ≡ (0, 1, 1/2)": [28, 28, 41, 41, 51, 51, 76, 76, 78, 78, 84, 84, 104, 104, 109, 109, 120, 120, 136, 136, 138, 138, 138, 138, 154, 154, 180, 180, 200, 200, 336, 336, 352, 352, 418, 418], "q = (1/2, 1/2, 0)": [43, 50, 62, 63, 68, 73, 77, 81, 89, 94, 98, 99, 109, 110, 110, 122, 125, 128, 136, 136, 138, 142, 144, 145, 150, 164, 168, 178, 178, 199, 321, 323, 367, 373, 414, 422], "q = (1/2, 1/2, 1/2)": [49, 49, 63, 63, 74, 74, 83, 83, 86, 86, 103, 103, 109, 109, 110, 110, 127, 127, 135, 135, 141, 141, 144, 144, 155, 155, 173, 173, 193, 193, 322, 322, 370, 370, 418, 418]}, "dispersion_cm-1": {"(ζ, 0, 0)": {"ζ = 0": [0, 0, 0, 38, 48, 64, 72, 72, 73, 77, 87, 95, 99, 112, 113, 114, 115, 125, 132, 132, 135, 137, 139, 156, 163, 165, 166, 177, 201, 205, 329, 340, 352, 363, 414, 422], "ζ = 1/2*": [44, 50, 61, 64, 69, 74, 77, 82, 88, 93, 96, 98, 109, 110, 114, 122, 126, 126, 136, 137, 138, 143, 143, 147, 150, 164, 168, 175, 180, 199, 321, 323, 367, 373, 414, 422], "ζ = 1": [6, 29, 30, 39, 50, 64, 64, 65, 81, 83, 84, 87, 102, 104, 106, 112, 116, 132, 136, 136, 137, 139, 139, 142, 150, 165, 171, 177, 187, 198, 329, 344, 352, 352, 416, 417]}, "(0, ζ, 0)": {"ζ = 0": [0, 0, 0, 38, 48, 64, 72, 72, 73, 77, 86, 95, 99, 112, 114, 114, 118, 126, 132, 135, 136, 137, 139, 148, 156, 163, 165, 166, 192, 201, 329, 344, 352, 352, 414, 422], "ζ = 1/2*": [10, 20, 27, 32, 49, 62, 66, 71, 79, 80, 85, 91, 101, 106, 109, 112, 119, 130, 133, 135, 136, 137, 139, 146, 152, 165, 168, 172, 190, 200, 329, 344, 352, 352, 414, 420], "ζ = 1": [6, 29, 30, 39, 50, 64, 64, 65, 81, 83, 84, 87, 102, 104, 106, 112, 116, 132, 136, 136, 137, 139, 139, 142, 150, 165, 171, 177, 187, 198, 329, 344, 352, 352, 416, 417]}, "(0, 0, ζ)": {"ζ = 0": [0, 0, 0, 38, 48, 64, 72, 73, 76, 77, 86, 95, 112, 113, 113, 114, 114, 125, 132, 132, 135, 136, 137, 139, 156, 163, 165, 177, 201, 219, 329, 340, 352, 352, 422, 424], "ζ = 1/4*": [8, 17, 30, 32, 44, 66, 71, 75, 77, 79, 85, 94, 112, 113, 113, 113, 114, 122, 130, 131, 135, 135, 137, 139, 157, 162, 168, 175, 205, 217, 330, 338, 352, 352, 423, 424], "ζ = 1/2": [19, 19, 32, 32, 53, 53, 76, 76, 83, 83, 86, 86, 113, 113, 113, 113, 116, 116, 130, 130, 135, 135, 138, 138, 159, 159, 171, 171, 212, 212, 334, 334, 352, 352, 423, 423]}}, "density_of_states": {"bin_width_cm-1": 25, "percent_of_modes": [1, 7, 11, 13, 16, 18, 11, 4, 2, 0, 0, 0, 2, 4, 6, 0, 6]}, "mean_frequency_cm-1": 156, "mean_frequency_by_element_cm-1": {"K": 96, "Li": 358, "Th": 99, "Se": 127}, "debye_temperature_of_the_mean_frequency_K": 299, "widest_gap_cm-1": 102, "branch_groups": [{"branches": 30, "range_cm-1": [0, 219], "kinetic_energy_percent": {"Se": 59, "K": 20, "Th": 20}}, {"branches": 2, "range_cm-1": [321, 344], "kinetic_energy_percent": {"Li": 93}}, {"branches": 2, "range_cm-1": [352, 373], "kinetic_energy_percent": {"Li": 96}}, {"branches": 2, "range_cm-1": [414, 424], "kinetic_energy_percent": {"Li": 97}}], "zero_point_energy_meV_per_atom": 29.0, "vibrational_free_energy_meV_per_atom": {"50 K": 28, "100 K": 23, "200 K": -1, "298 K": -35, "600 K": -183, "1000 K": -438}, "vibrational_entropy_J_per_K_mol_atoms": {"50 K": 5.7, "100 K": 15.2, "200 K": 28.9, "298 K": 37.9, "600 K": 54.8, "1000 K": 67.4}, "isochoric_heat_capacity_J_per_K_mol_atoms": {"50 K": 9.8, "100 K": 17.1, "200 K": 21.9, "298 K": 23.4, "600 K": 24.5, "1000 K": 24.8}, "isochoric_specific_heat_at_298_K_J_per_g_K": 0.273, "mean_on_site_force_constant_N_per_m": {"K": 23, "Li": 54, "Th": 175, "Se": 87}, "rms_displacement_along_one_axis_at_298_K_Å": null, "rms_displacement_along_one_axis_at_0_K_Å": null, "rms_displacement_by_axis_at_298_K_Å": null}, "structure": {"cell": {"a": 4.311, "b": 14.001, "c": 11.159}, "sites": [["K", "4c", 0, 0.2569, 0.25], ["Li", "4c", 0, 0.5355, 0.25], ["Th", "4a", 0, 0, 0], ["Se", "4c", 0, 0.9372, 0.25], ["Se", "8f", 0, 0.3687, 0.5595]], "relaxed_in": "r²SCAN+rVV10", "starting_structure": "a calculated one from the Open Quantum Materials Database"}, "ground_state": {"method": "r²SCAN+rVV10", "program": "dft", "energy_above_hull_meV_per_atom": 2, "magnetic_order": "none"}, "notes_on_the_results": {"notes": ["The mode of 6 cm⁻¹ at the zone-boundary point q = (1, 0, 0) ≡ (0, 1, 0) is within the calculation's noise of zero, and so might be imaginary.", "The zone's boundary is listed only where a wave doubles the cell. The softest mode there has 43% of its kinetic energy on Se, 42% on Th and 14% on K, and moves the atoms mostly along c. K moves furthest.", "A mode at Γ or on the zone's boundary is too soft, beside the calculation's noise, to be sure of its frequency or that it's real, so the displacements are unsettled and may be far off, and the sums at 50 to 200 K are less sure than the rest."]}, "run_times": {"this_property": ["r²SCAN+rVV10 single point, 55 runs: from 8 s (12 atoms, 64 k-points) to 94 s (24 atoms, 32 k-points) on 16 vCPUs, summing to 23 min.", "r²SCAN DFPT permittivity and Born charges with their ground state (12 atoms, 81 k-points, further k-points of its own for the field's response): 20 s on 16 vCPUs (AMD EPYC).", "phonopy, phonon spectrum and thermal properties from given force constants (12 atoms): 3 s on 4 vCPUs (AMD EPYC).", "phonopy, phonon density of states from given force constants (12 atoms): 2 s on 4 vCPUs (AMD EPYC).", "phonopy, phonon dispersion from given force constants (12 atoms): 2 s on 4 vCPUs (AMD EPYC).", "Together these used 6.1 vCPU-hours."]}}